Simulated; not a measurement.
{"formula": "Nb6FeRh", "space_group": "I4/mmm", "property": "magnetic ground state among collinear orders", "method": {"name": "r²SCAN", "program": "dft", "known_error": "On metals of V to Ni other than oxides and halides in our tests, it told rightly whether a magnet has a net moment or is an antiferromagnet in 82 of 96, made strong magnets' net moments 14% too large on average, and gave moments to 13 of 22 that have no magnetic order. Its competing phases and elements may have used any of our builds. Put on one zero, their energies agreed within 0.13 meV per atom in nine of ten, but about one magnetic run in fifty ended in another state."}, "notes": ["The moments are spins alone, and a site's is that within a sphere whose radius is about 0.4 of its atom's shortest bond.", "A label such as Nb1 counts that element's sites, in the structure's order.", "r²SCAN puts the magnetic metals Cr, Fe and Co too low in energy beside many of their compounds, so one that has been made can seem unstable, most of all where that element is among its competing phases.", "Plain r²SCAN's moments in the antiferromagnetic metals that we tested were about right where the measured ones are large, but 1 to 2 μB too high where those are about 2 μB or less. Plain r²SCAN also gives moments, small or large, to many metals that have no magnetic order."], "caution": "Some of these results are doubtful; see the notes after them.", "values": {"magnetic_order": "antiferromagnetic", "kind_of_order_is_decided_in_this_method": true, "net_moment_μB_per_formula_unit": 0.0, "site_moments_μB": {"Nb1": [0.04, -0.04], "Nb2": [0.16, -0.16], "Fe": [2.45, -2.45], "Rh": [0.21, -0.21]}, "list_of_orders": [{"order": "the ground state's order (spins opposed in none of the Fe–Fe pairs at 4.59 Å and all at 7.13 Å)", "energy_meV_per_magnetic_atom": -25}, {"order": "parallel spins", "energy_meV_per_magnetic_atom": 0}, {"order": "spins opposed in all of the Fe–Fe pairs at 4.59 Å and half at 7.13 Å", "energy_meV_per_magnetic_atom": 21}, {"order": "spins opposed in half of the Fe–Fe pairs at 4.59 Å and half at 7.13 Å", "energy_meV_per_magnetic_atom": 36}]}, "structure": {"cell": {"a": 4.6, "c": 12.673}, "sites": [["Nb", "4e", 0, 0, 0.2481], ["Nb", "8g", 0, 0.5, 0.1223], ["Fe", "2a", 0, 0, 0], ["Rh", "2b", 0, 0, 0.5]], "relaxed_in": "r²SCAN", "starting_structure": "a calculated one from the Alexandria database"}, "ground_state": {"method": "r²SCAN", "program": "dft", "energy_above_hull_meV_per_atom": 86}, "notes_on_the_results": {"notes": ["By their coarse meshes of k-points, the list's energies can be several meV off.", "Spins are parallel out to 6.51 Å, and opposed in all of the Fe–Fe pairs at 7.12 Å and in none at 9.20 Å. The spins form alternating (001) layers, 6.3 Å apart.", "This is the lowest state found from five collinear starts. The list's distances and energies, per Fe, are from rougher runs with fewer k-points, on the structure relaxed from parallel spins. With the two compared states relaxed and with the full k-points, this state lies 9.2 meV per Fe below parallel spins. The list leaves out the state without moments, which lies at +473."]}}